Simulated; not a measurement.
{"formula": "CdS", "space_group": "F-43m", "property": "a dopant's or impurity's charge states, levels and formation energy", "of": {"defect": "Co on Cd's site"}, "series": ["Guests on Cd's site in CdS (F-43m)", "Co on Cd's site in different crystals"], "results": {"r²SCAN": {"method": {"name": "r²SCAN supercell at one k-point, searched from several starting structures in PBEsol, corrected for its size, and set against HSE06's band edges, with the energies of the states that are stable or nearly so from a larger supercell of 128 atoms", "program": "VASP 6.6.1 for the supercells and the alignment of the band edges, and our DFT code for the host's permittivities, gap in HSE06 and competing phases, with our own scripts for the search, the relaxations and the size correction", "known_error": "As it's run here, against 45 measured levels of 3d metals on a site (19 in Si or Ge), this method was 0.21 eV off on average, or 17% of the gap (101% at worst), and mostly too high, where guessing mid-gap is 24% off. Any that it didn't find in the gap (8) count as at its edge. That missed our pass mark, since it often mistook the change from one guest to another. As it's run here, 30 levels of 3d metals were 0.19 eV from measured ones on average, or 22% of their mean depth, and mostly too high. Any that it didn't find in the gap (1) count as at its edge. The tests of the method as it's run here weren't blind: the calculation, and our rules for which values count, were refined after results on those cases had been seen, though nothing was fitted to them. With earlier builds and no larger supercell, a blind test passed our mark on 28 levels of Ti to Cu, nearly all in tetrahedral semiconductors, whose depths were 0.18 eV from measured ones on average (21% of the mean depth), though both in gaps of over 3.5 eV were 0.8 eV too high. Formation energies were checked only for 8 interstitial 3d metals in Si, and were 0.43 eV (16%) from measured ones on average, and mostly too low.", "formation_energies": "They are VASP's, all raised by 0.02 eV, which is our DFT code's difference from it on single points at a charge of 0, each with its own elements. That is because VASP's PAW files here are lighter."}, "values": {"host_band_gap_in_HSE06_eV": 2.11, "stable_charges": [1, 0], "further_charges_may_be_stable": true, "transition_levels": [{"charges": "+1/0", "above_valence_band_eV": 0.24, "below_conduction_band_eV": 1.86}], "formation_energy_with_fermi_level_at_valence_band_top_eV": {"+1": 0.01, "0": 0.25, "-1": 2.81}, "formation_energy_with_fermi_level_in_mid_gap_eV": 0.25, "growth_for_these_energies": {"favours_the_defect": "most", "chemical_potentials_from_elements_at_0_K_eV": {"Co": 0.0, "Cd": -0.56}, "in_equilibrium_with": ["solid CoS from our own calculations"]}, "unpaired_electrons": {"+1": 4, "0": 3}, "capture_of_a_carrier": {"charge_before": 1, "captures": "electron", "zero_phonon_line_eV": 1.86, "relaxation_energy_eV": 0.26, "mean_phonon_energy_meV": 32, "huang_rhys_factor": 8.1, "classical_barrier_to_nonradiative_capture_eV": 2.42, "emission_peak_if_radiative_eV": 1.6, "emission_width_at_300_K_eV": 0.29}}, "bader_charges": {"method": "Bader's partition of r²SCAN's density in our DFT code, on VASP's structures and spins, in units of e. They are usually much smaller than formal charges.", "by_the_cell's_charge": {"+1": {"guest": 1.08, "atom_that_it_replaces": 0.94, "nearest_neighbours": [{"element": "S", "count": 4, "mean_charge": -0.88, "in_the_perfect_crystal": -0.94}]}, "0": {"guest": 0.99, "atom_that_it_replaces": 0.94, "nearest_neighbours": [{"element": "S", "count": 4, "mean_charge": -0.95, "in_the_perfect_crystal": -0.94}]}}}, "second_code": {"method": "Our DFT code repeated the stable states in r²SCAN as single points on VASP's structures and spins, with its own PAW files and its own energies of the elements. It then searched each for a lower electronic state, with the spin free and the atoms held. The structures, the band edges, any change in a larger supercell and any hydrogen-like estimate are taken from the first calculation, so those aren't checked.", "levels_above_valence_band": {"(+1/0)": {"VASP_eV": 0.24, "dft_eV": 0.25, "difference_as_percent_of_the_gap": 0.1}}, "formation_energy_from_the_elements_in_mid_gap": {"VASP_eV": 0.79, "dft_eV": 0.81, "difference_as_percent": 2.9}, "search_by_charge": {"+1": "It found no state more than 0.05 eV lower.", "0": "It found no state more than 0.05 eV lower."}}}, "HSE06": {"method": {"name": "HSE06 supercell at one k-point, with the atoms relaxed from where r²SCAN left them after a search in PBEsol, and corrected for its size, with r²SCAN's changes of energy in a larger supercell of 128 atoms", "program": "Our DFT code, after the semilocal runs in VASP 6.6.1, with our own scripts for the search, the relaxations and the size correction", "known_error": "As it's run here, against 45 measured levels of 3d metals on a site (19 in Si or Ge), this method was 0.18 eV off on average, or 16% of the gap (101% at worst), where guessing mid-gap is 24% off. Any that it didn't find in the gap (7) count as at its edge. That missed our pass mark, since it often mistook the change from one guest to another. As it's run here, 30 levels of 3d metals were 0.18 eV from measured ones on average, or 21% of their mean depth. Any that it didn't find in the gap (5) count as at its edge. The tests of the method as it's run here weren't blind: the calculation, and our rules for which values count, were refined after results on those cases had been seen, though nothing was fitted to them."}, "values": {"host_band_gap_eV": 2.11, "stable_charges": [0], "transition_levels": []}}, "DD-RSH-CAM": {"method": {"name": "DD-RSH-CAM supercell at one k-point, with the atoms relaxed from where r²SCAN left them after a search in PBEsol, and corrected for its size, with r²SCAN's changes of energy in a larger supercell of 128 atoms", "program": "Our DFT code, after the semilocal runs in VASP 6.6.1, with our own scripts for the search, the relaxations and the size correction", "known_error": "As it's run here, against 42 measured levels of 3d metals on a site (19 in Si or Ge), this method was 0.23 eV off on average, or 19% of the gap (89% at worst), where guessing mid-gap is 24% off. Any that it didn't find in the gap (7) count as at its edge. That missed our pass mark, since it often mistook the change from one guest to another. It gave no value for 3 more. As it's run here, 27 levels of 3d metals were 0.44 eV from measured ones on average, or 51% of their mean depth. We count that as a miss. Any that it didn't find in the gap (7) count as at its edge. It gave no value for 3 more, which may be the harder ones. The tests of the method as it's run here weren't blind: the calculation, and our rules for which values count, were refined after results on those cases had been seen, though nothing was fitted to them."}, "values": {"host_band_gap_eV": 2.68, "stable_charges": [0], "transition_levels": []}}}, "agreement": "The functionals r²SCAN, HSE06 and DD-RSH-CAM disagree on whether this defect can turn positive (a donor level): in r²SCAN it is stable at a charge of +1 and 0; in HSE06 and DD-RSH-CAM at 0. A level counts here however deep it is, and needn't dope the crystal. Further charges may be stable in r²SCAN. No level has a value in two of them. These results aren't independent: the hybrids start from r²SCAN's structures and spins, or from each other's, and try no other charge, and r²SCAN takes HSE06's band edges.", "formation_energy_from_the_elements_in_mid_gap": {"about": "The guest comes from its element at 0 K, and any atom that it replaces returns to its own, so no compound limits their chemical potentials. The Fermi level is in the middle of HSE06's gap, and each method has its own lowest charge there. The elements have r²SCAN's structures and magnetic orders in each method, but for weak moments and moves worth under 0.05 eV, and any change that r²SCAN found in a larger supercell is added in each. Unless it's noted otherwise, the r²SCAN and rev-vdW-DF2 values are VASP's, shifted by our DFT code's difference from it on single points in r²SCAN. The HSE06 value comes from the same code and supercells as its levels, with no dispersion forces. The rev-vdW-DF2 value comes from single points in VASP on r²SCAN's structures and spins, at each charge within 0.5 eV of the lowest in r²SCAN. HSE06's and rev-vdW-DF2's formation energies haven't been checked against measurements. HSE06's value rests on elemental Co, and a hybrid is poorly suited to a magnetic metal.", "r²SCAN": {"program": "VASP, shifted towards our DFT code", "charge": 0, "energy_eV": 0.81}, "HSE06": {"program": "our DFT code", "charge": 0, "energy_eV": -0.22, "by_charge_with_fermi_level_at_valence_band_top_eV": {"0": -0.22}}, "rev-vdW-DF2": {"program": "VASP, shifted towards our DFT code", "charge": 0, "energy_eV": 1.31}, "agreement": {"on_the_sign": "they disagree", "spread_eV": 1.53, "spread_as_percent_of_the_mean_size": 196}}, "explaining_quantities": {"about": "These are for the first supercell, and the charges that came out stable, except those whose energy is only an estimate. Each functional relaxes from the last one's structure, and stops once it's predicted to gain under 8 meV more (16 in r²SCAN, after its first step), so distances may be a few hundredths of an Å off its own minimum, or still the last one's. One k-point can split bonds that should be equal, by as much as 6% for a soft centre in a narrow gap, and so a splitting of that size doesn't show a real distortion. A guest's move off its site may be false too. Orbitals are Kohn–Sham ones at the supercell's one k-point, which misses the band edges, and count from that functional's own valence-band top with no correction for the cell's charge, so they aren't transition levels. The nearest atoms needn't all be bonded.", "host_band_edges_on_r²SCAN's_structure_with_the_mean_potentials_aligned": {"r²SCAN": {"valence_band_top_eV": 0.0, "conduction_band_bottom_eV": 1.53}, "HSE06": {"valence_band_top_eV": -0.39, "conduction_band_bottom_eV": 1.72}}, "host_static_permittivity_in_r²SCAN_principal_values": [9.1, 9.1, 9.1], "r²SCAN": {"moments_and_shares": "within VASP's atomic spheres", "nearest_atoms_of_the_replaced_atom_Å": {"S": [2.54, 2.54, 2.55, 2.55]}, "by_charge": {"+1": {"nearest_atoms_Å": {"S": [2.28, 2.28, 2.29, 2.29]}, "guest_off_its_site_Å": 0.02, "largest_move_of_a_host_atom_Å": 0.27, "the_cell's_moment_μB": 4, "moment_on_the_guest_μB": 2.65, "highest_filled_orbital": {"eV": -0.09, "percent_on_the_guest": 2}, "lowest_empty_orbital": {"eV": 0.08, "percent_on_the_guest": 74}}, "0": {"nearest_atoms_Å": {"S": [2.34, 2.34, 2.34, 2.34]}, "guest_off_its_site_Å": 0.03, "largest_move_of_a_host_atom_Å": 0.22, "the_cell's_moment_μB": 3, "moment_on_the_guest_μB": 2.48, "highest_filled_orbital": {"eV": 0.05, "percent_on_the_guest": 69}, "lowest_empty_orbital": {"eV": 2.05, "percent_on_the_guest": 75}}}}, "HSE06": {"moments_and_shares": "Hirshfeld's and Voronoi's, in our DFT code", "nearest_atoms_of_the_replaced_atom_Å": {"S": [2.54, 2.54, 2.55, 2.55]}, "by_charge": {"0": {"nearest_atoms_Å": {"S": [2.38, 2.38, 2.38, 2.38]}, "guest_off_its_site_Å": 0.02, "largest_move_of_a_host_atom_Å": 0.18, "the_cell's_moment_μB": 3, "moment_on_the_guest_μB": 2.66, "highest_filled_orbital": {"eV": -0.08, "percent_on_the_guest": 2}, "lowest_empty_orbital": {"eV": 2.97, "percent_on_the_guest": 8}}}}, "DD-RSH-CAM": {"moments_and_shares": "Hirshfeld's and Voronoi's, in our DFT code", "nearest_atoms_of_the_replaced_atom_Å": {"S": [2.54, 2.54, 2.55, 2.55]}, "by_charge": {"0": {"nearest_atoms_Å": {"S": [2.42, 2.42, 2.42, 2.42]}, "guest_off_its_site_Å": 0.02, "largest_move_of_a_host_atom_Å": 0.14, "the_cell's_moment_μB": 3, "moment_on_the_guest_μB": 2.83, "highest_filled_orbital": {"eV": -0.11, "percent_on_the_guest": 1}, "lowest_empty_orbital": {"eV": 3.64, "percent_on_the_guest": 2}}}}}, "structure": {"host": {"relaxed_in": "r²SCAN", "relaxed_by": "our DFT code", "cell": {"a": 5.878}, "sites": [["Cd", "4a", 0, 0, 0], ["S", "4c", 0.25, 0.25, 0.25]], "starting_structure": "a measured one from the Crystallography Open Database"}, "defect_in_r²SCAN": {"supercell_vectors_Å": [[-8.816, 0.0, 8.816], [0.0, 8.816, 8.816], [-8.816, 8.816, 0.0]], "the_16_nearest_atoms_from_the_guest_by_charge_Å": {"+1": [["S", -1.32, 1.34, -1.3], ["S", 1.31, 1.35, 1.3], ["S", 1.34, -1.33, -1.31], ["S", -1.34, -1.32, 1.3], ["Cd", 0.01, -2.9, 2.92], ["Cd", -0.01, -2.9, -2.92], ["Cd", 2.91, 0.02, 2.92], ["Cd", 2.93, -2.91, 0.01], ["Cd", -2.93, -2.91, -0.02], ["Cd", -2.92, 0.02, -2.92], ["Cd", 2.91, 0.03, -2.92], ["Cd", -2.92, 0.04, 2.92], ["Cd", 2.92, 2.94, -0.02], ["Cd", -2.92, 2.94, 0.01], ["Cd", -0.02, 2.95, 2.92], ["Cd", 0.01, 2.94, -2.93]], "0": [["S", -1.34, 1.36, -1.34], ["S", -1.36, -1.34, 1.35], ["S", 1.34, 1.36, 1.34], ["S", 1.35, -1.34, -1.36], ["Cd", -0.02, -2.88, 2.9], ["Cd", 2.91, -2.88, -0.01], ["Cd", 0.01, -2.88, -2.91], ["Cd", -2.91, -2.88, 0.0], ["Cd", 2.9, 0.04, 2.9], ["Cd", -2.91, 0.04, -2.9], ["Cd", -2.91, 0.02, 2.9], ["Cd", 2.9, 0.02, -2.91], ["Cd", 0.01, 2.93, 2.9], ["Cd", 2.9, 2.93, 0.01], ["Cd", -0.02, 2.93, -2.9], ["Cd", -2.9, 2.93, -0.01]]}}}, "notes": {"on all the methods": ["Charges from +3 to −1 were calculated, in a supercell of 54 atoms whose images lie 12.5 Å apart. There, at one mean-value k-point, away from Γ, VASP relaxed 37 defect structures with PBEsol, and then, with r²SCAN, the best at each charge that the defect held. A relaxation stops, often at its first step in the second functional, once it is predicted to gain under 4 meV more in the first or 8 meV in the second (16 after its first step), and that gain is counted. One that runs out of steps may have up to 50 meV left. The size correction (after Kumagai and Oba) uses a static permittivity of 9.1. Of the structures in PBEsol, 12 began from random distortions, at charges of +1, 0 and −1. Where PBEsol left other forms near the best there, the lowest few were relaxed in r²SCAN too. That stage found no clearly lower state that is counted.", "Only the nearest neighbours are listed, so longer bonds may be left out.", "Every value leaves out spin–orbit coupling, which in r²SCAN narrows the host's gap by 0.02 eV (1%).", "The host was relaxed with its symmetry kept. On a coarser k-mesh that both codes took, VASP's gap with the supercell's PAW files differs from our DFT code's in HSE06 by −0.006 eV (−0.3%), and in DD-RSH-CAM by +0.008 eV (+0.3%).", "DD-RSH-CAM's share of exact exchange comes from the electronic permittivity in r²SCAN, and wasn't made self-consistent. Fitted to the screening in the random-phase approximation on r²SCAN's bands, its inverse range is 1.23 Å⁻¹.", "The search can still miss a lower structure. In 91 settled defects of a random sample, twelve further random starting structures at each charge that they held lowered the least energy at some Fermi level by over 0.1 eV in 11, in r²SCAN's first supercell. The median of those falls was 0.4 eV (17% of the gap), and the largest 1.9 eV. Counting unstable charges too, 27 of 424 states fell by over 0.1 eV. This record's values include no such further random structures.", "To scale any error here, 0.1 eV is 4.7% of this crystal's gap in HSE06. The tests and other runs of ours that the methods' notes cite mostly used earlier builds of the programs."], "on r²SCAN": ["Aligned by the mean electrostatic potential, HSE06's valence-band top lies 0.39 eV below r²SCAN's, and its conduction-band bottom 0.19 eV above r²SCAN's, whose gap is 1.53 eV with the supercell's settings. Unless it is said below, a deep level stays put while those edges move, so its depth changes by that edge's shift.", "With r²SCAN, VASP also relaxed the states that are stable or nearly so in a larger supercell, of 128 atoms whose images lie 16.6 Å apart, and corrected them likewise. That changed their energies by −0.07 eV at +1 and −0.04 eV at 0. The results include those changes, while the structures and the relaxation that follows a capture are the first cell's. Any other charge takes the change of the nearest one that was repeated. Counting from the valence-band top, the first cell alone gave (+1/0) at 0.22 eV.", "No negative state was found to be stable in the gap (though the crossing (0/−1) lies only 0.45 eV inside the conduction band).", "At a charge of +1, with four unpaired electrons and 76% of the atoms' spin on one Co, it has 4 S at 2.29 Å, where Cd had 4 S at 2.55 Å. At a charge of 0, with three unpaired electrons and 90% of the atoms' spin on one Co, it has 4 S at 2.34 Å, where Cd had 4 S at 2.55 Å.", "At a charge of +1 the defect can capture an electron from the conduction-band bottom, which frees 1.86 eV. The atoms then move, by 1.5 amu^½ Å in mass-weighted distance, and give 0.26 eV to phonons, so the emission peaks at 1.60 eV. Of that relaxation, 0.12 eV is the correction for the cell's size, mostly for the ions' polarisation beyond it. The motion and its forces are only those within the cell. By the forces that set off that motion, the phonons' mean energy is 32 meV, and so the Huang–Rhys factor is 8.1. That makes the band 0.22 eV wide at half its height in the cold, and 0.29 eV at 300 K. The two states' parabolas cross 2.4 eV up, which is the classical barrier to capture without light. Any error in HSE06's gap passes into these energies. Stiff modes rule the phonons' mean energy, so the Huang–Rhys factor is a lower bound. This isn't the light of a transition within Co's own d or f shells, which wasn't calculated. In our tests of an earlier version of this method in GaN, emission peaks were 0.15 to 0.9 eV too low, or 4 to 26% of its gap.", "Where Co has a partly filled d or f shell, its levels are less sure, since r²SCAN misplaces such a shell. At a charge of +3 a state with four unpaired electrons lay lowest in PBEsol, but had some of its charge in a band. So the one that was kept, with no unpaired electrons, may be an excited state, and that charge more stable than it seems.", "With the Fermi level at the valence-band top, the formation energy is 1.17 eV at a charge of +3. By these runs that charge is never stable, and in a larger cell the defect may not keep it.", "The level (+1/0) lies inside r²SCAN's own valence band, and would leave the gap if it moved with that edge to HSE06's.", "The chemical potentials rest on energies at 0 K in r²SCAN, by our DFT code, of the elements, the host and any competing phases, each relaxed within its symmetry and searched for lower magnetic states in small cells. Those phases were picked from lists of known and predicted crystals by earlier calculations and learned potentials' estimates, so one may have been missed. Unmeasured cells that seem to be only the host with a little of the guest weren't counted.", "The formation energy depends only on the difference between the two chemical potentials, and other pairs may give the same."], "on HSE06": ["Our DFT code then relaxed the perfect cell and five of the defect's structures in HSE06, on the same lattice. The perfect cell's atoms hardly moved. The valence-band top is the perfect cell's highest level, moved by HSE06's step from its k-point to the true top, and the gap of 2.1 eV is HSE06's by our DFT code.", "At each structure's end our DFT code searched for a lower electronic state, with the net spin free. The atoms were held in that search, so it can miss a state that is lower only once they have moved. At a charge of +3 it found a state 0.05 eV lower, with a net moment of 0.0 μB, which isn't counted, since a carrier is in a band or a wide orbital there, which gains too much by exchange with itself in so small a cell.", "With r²SCAN, VASP also relaxed the states that are stable or nearly so in a larger supercell, of 128 atoms whose images lie 16.6 Å apart, and corrected them likewise. That changed their energies by −0.07 eV at +1 and −0.04 eV at 0. HSE06 wasn't run in that cell, and its energies at those charges are given the same changes. Any other charge takes the change of the nearest one that was repeated.", "The defect is neutral at every Fermi level, with no level found in the gap. No positive state was found to be stable in the gap (though the crossing (+1/0) lies only 0.29 eV inside the valence band). No negative state was found to be stable in the gap.", "Counting from the valence-band top, the study from r²SCAN's energies, in the same gap, has (+1/0) at 0.24 eV.", "At a charge of 0, with three unpaired electrons and 89% of the atoms' spin on one Co, it has 4 S at 2.38 Å, where Cd had 4 S at 2.55 Å.", "The defect's own relaxation in HSE06 gained 0.08 eV at +3, 0.01 eV at +1, 0.03 eV at 0 and 0.06 eV at −1.", "Where Co has a partly filled d or f shell, its levels are less sure, since its starting structures and spins come from semilocal functionals, and a hybrid too can misplace such a shell."], "on DD-RSH-CAM": ["Our DFT code then relaxed the perfect cell and five of the defect's structures in DD-RSH-CAM, on the same lattice. The perfect cell's atoms hardly moved. The valence-band top is the perfect cell's highest level, moved by DD-RSH-CAM's step from its k-point to the true top, and the gap of 2.7 eV is DD-RSH-CAM's by our DFT code. DD-RSH-CAM's share of exact exchange falls from 100% at short range to 18% at long range, which is the inverse of the crystal's electronic permittivity, and is half way between at 0.4 Å.", "At each structure's end our DFT code searched for a lower electronic state, with the net spin free. The atoms were held in that search, so it can miss a state that is lower only once they have moved. At a charge of +1 it found a state 0.25 eV lower, with a net moment of 2.0 μB, which isn't counted, since a carrier is in a band or a wide orbital there, which gains too much by exchange with itself in so small a cell.", "With r²SCAN, VASP also relaxed the states that are stable or nearly so in a larger supercell, of 128 atoms whose images lie 16.6 Å apart, and corrected them likewise. That changed their energies by −0.07 eV at +1 and −0.04 eV at 0. DD-RSH-CAM wasn't run in that cell, and its energies at those charges are given the same changes. Any other charge takes the change of the nearest one that was repeated.", "The defect is neutral at every Fermi level, with no level found in the gap. No positive state was found to be stable in the gap (though the crossing (+1/0) lies only 0.41 eV inside the valence band). No negative state was found to be stable in the gap.", "Counting from the valence-band top, the study from r²SCAN's energies, in HSE06's gap of 2.1 eV, has (+1/0) at 0.24 eV. That puts (+1/0) 1.86 eV below HSE06's conduction-band bottom.", "At a charge of 0, with three unpaired electrons and 95% of the atoms' spin on one Co, it has 4 S at 2.42 Å, where Cd had 4 S at 2.55 Å.", "In DD-RSH-CAM some of the charge is in a band at a charge of +3 and −1, so those are left out.", "The defect's own relaxation in DD-RSH-CAM gained 0.08 eV at +1 and 0.10 eV at 0.", "Where Co has a partly filled d or f shell, its levels are less sure, since its starting structures and spins come from semilocal functionals, and a hybrid too can misplace such a shell."]}, "run_times": ["HSE06 single point, with a search for lower states, in our DFT code (54 atoms): 375 s on 8 vCPUs (Intel Xeon).", "HSE06 relaxation, with a search for lower states, in our DFT code, 6 runs (54 atoms): 107 to 3,253 s each on 8 vCPUs (AMD EPYC, Intel Xeon).", "HSE06 band edges of the host in our DFT code (2 atoms): 9 s on 16 vCPUs (AMD EPYC).", "DD-RSH-CAM single point, with a search for lower states, in our DFT code (54 atoms): 1,341 s on 8 vCPUs (Intel Xeon).", "DD-RSH-CAM relaxation, with a search for lower states, in our DFT code, 6 runs (54 atoms): 647 to 13,391 s each on 8 vCPUs (Intel Xeon).", "DD-RSH-CAM band edges of the host in our DFT code (2 atoms): 36 s on 16 vCPUs (Intel Xeon).", "HSE06 single point of a reference in our DFT code, 2 runs (2 atoms): 35 to 239 s each on 8 vCPUs (AMD EPYC).", "r²SCAN single point, with a search for lower states, in our DFT code, 3 runs (54 atoms): 223 to 370 s each on 8 vCPUs (Intel Xeon).", "r²SCAN single point of a reference in our DFT code, 2 runs (2 atoms): 4 to 28 s each on 8 vCPUs (AMD EPYC)."]}